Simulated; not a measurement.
{"material": "amorphous SiO₂/largely crystalline HfO₂ with an oxide layer of 75% Sm and 25% Al", "family": "dipole layers between amorphous silica and largely crystalline hafnia", "design": {"dopant": "Sm", "codopant": "Al", "share": 25}, "added_cations_1e14_per_cm2": {"Al": 1.81, "Sm": 5.44}, "method": "Learned potentials made this structure. NEP89 quenched the two films, and PET-MAD relaxed them, and then, with every mass set to 25 u, melted the middle of the stack at 5000 K, held it at 3200 K for 4.5 ps, cooled it to 1400 K in 9 ps and then to 100 K, and relaxed it. r²SCAN in our DFT code at 500 eV (PAW, Γ point, dipole correction) then relaxed it for up to 12 steps, towards 0.12 eV/Å. Atoms tagged 0 stayed where the potentials put them, and those tagged 2 moved as one body. The undoped stacks' and crystalline oxides' values were calculated beforehand in our DFT code, with the same PAW files. A threshold shift is the vacuum step of a blank, which is the same stack with a layer of HfO₂, less this stack's. The learned potential is poor for open 4f shells, so it melted Y in place of Sm, and only the DFT relaxation tells the two apart. There Sm is trivalent, with its 4f electrons held in the core, so their levels are left out of the gap.", "check_against_measurements": "This method missed its check: for six elements, differences between mean shifts were 0.32 V off, where 0.25 was allowed and predicting no change gives 0.44. That supports a large change's direction, and not its size. The other quantities are unchecked. Measured with Al alone, in other stacks: +40 mV for each 10¹⁴/cm² (Suarez-Segovia et al., IEEE Electron Device Letters), and +0.12 V for 0.56 nm of its oxide (Zheng et al., IEEE Transactions on Electron Devices, 2022). No measured shift was compared for Sm.", "limits": "There is no silicon channel, gate metal or fixed charge, and the layer was put at the interface by hand. The potentials have no explicit long-range electrostatics. PET-MAD's energies favour large dipoles more than r²SCAN's do, so it probably exaggerates differences between layers. The slab's free faces can set its gap. The melt's height is fixed by an assumed volume for each oxide, which the added thickness mostly repeats.", "note": "This is one small glass. Its step scatters from glass to glass by 0.6 to 1.2 V, depending on the layer, so only the mean of many is a prediction. A state's shares are as our DFT code divides it among the atoms, and another division would give other shares.", "caution": "Some of these results are doubtful; see the notes after them.", "zero_of_the_shifts": "The blank only adds HfO₂ to HfO₂, which should shift nothing, yet its vacuum step lies 0.26 ± 0.05 V from that of the stack with no layer, for an unknown cause. So the zero of these shifts is unsure by about that much, and those from the blank were mostly more negative than the measured ones.", "threshold_shift_of_all_cells_V": {"mean": -0.41, "standard_error": 0.08, "cells": 128, "mean_from_the_stack_with_no_layer": -0.145}, "r2SCAN": {"vacuum_step_hafnia_less_silica_eV": -0.717, "slab_gap_eV": 4.381, "highest_filled_state_shares": {"O": 0.94, "Si": 0.0, "Hf": 0.03, "Al": 0.0, "Sm": 0.02}, "lowest_empty_state_shares": {"O": 0.45, "Si": 0.01, "Hf": 0.35, "Al": 0.01, "Sm": 0.19}, "threshold_shift_V": -1.113, "largest_force_left_eV_per_angstrom": 0.468, "dopants": {"Al": {"effective_coordination_number": 5.08, "oxygen_bond_angstrom": 1.892, "share_of_its_oxygens_on_Si": 0.0, "share_of_its_oxygens_on_Hf": 0.91}, "Sm": {"effective_coordination_number": 4.92, "oxygen_bond_angstrom": 2.293, "share_of_its_oxygens_on_Si": 0.32, "share_of_its_oxygens_on_Hf": 0.68}}, "Si_O_Si_bridges": 43, "oxygens_on_one_Si": 10, "O_O_bonds": 0}, "structure_from_the_learned_potentials": {"cell_angstrom": [10.5, 10.5, 29.0], "elements": "O O Si O O Si O O O O Si Si O Si O O Si Si Si O Si O O O Si Si O O O O Si Si O O O O Si O O O O O Si O Si Si O Si O O O O Si O O O O O O O O Si O Si Si Si O O Si O O O O O Hf O O O O O O Hf Hf Hf Hf O Hf Hf O O O O O O O Hf O Hf O O O O O O Hf O Hf Hf O O Hf O Hf O O O O O Hf Hf Hf O O Hf O O O Hf O O O Hf Hf O O Hf O O O O Hf Hf O O O Al O Sm Sm O O Sm O O O Sm O Sm Al O O Sm O O", "tags": "10011100110111100111001010010100011010000001010000110001011001111111010121122121211112211111222221211221122211222122111111112222111221221211222211111111111111111111", "positions_angstrom": [[2.272, 3.263, 12.16], [4.109, 6.675, 7.426], [1.584, 4.051, 7.949], [0.958, 10.026, 10.103], [6.643, 4.117, 10.962], [2.676, 3.494, 10.624], [2.352, 7.379, 5.673], [8.678, 5.124, 7.566], [4.886, 0.376, 10.487], [8.857, 3.53, 9.684], [1.629, 8.667, 6.394], [8.149, 4.295, 13.905], [0.564, 9.058, 12.542], [1.726, 8.69, 9.581], [5.867, 1.264, 13.599], [1.655, 8.47, 8.02], [7.398, 9.168, 8.482], [0.004, 6.003, 14.259], [1.029, 10.448, 11.681], [4.113, 4.328, 10.658], [3.836, 0.393, 6.251], [2.869, 3.189, 7.481], [5.521, 6.036, 16.126], [0.127, 3.354, 7.785], [5.3, 5.454, 14.688], [7.943, 5.652, 6.202], [7.91, 9.407, 5.382], [3.284, 8.855, 10.068], [6.96, 10.434, 7.562], [3.006, 2.02, 9.963], [5.672, 6.67, 7.846], [6.789, 10.482, 5.942], [5.194, 10.15, 5.701], [1.112, 7.464, 10.456], [2.668, 0.075, 12.027], [5.534, 3.272, 6.608], [1.129, 7.545, 12.076], [0.074, 8.82, 5.906], [6.182, 8.06, 8.542], [6.534, 6.389, 6.515], [7.602, 4.289, 5.33], [2.514, 9.981, 5.999], [3.943, 3.288, 6.252], [9.234, 2.653, 20.15], [9.007, 8.393, 6.108], [3.955, 7.906, 13.439], [3.984, 0.674, 7.857], [2.973, 6.073, 6.42], [8.116, 2.613, 7.233], [3.692, 1.853, 5.497], [5.406, 2.657, 9.156], [1.72, 4.261, 9.575], [9.042, 3.619, 8.081], [3.614, 4.779, 5.598], [7.008, 1.477, 5.297], [4.111, 4.311, 14.689], [8.846, 6.849, 5.556], [4.964, 6.664, 13.626], [8.775, 4.044, 12.378], [8.65, 8.45, 7.707], [5.913, 5.393, 8.814], [4.34, 1.429, 9.258], [0.2, 1.211, 12.059], [8.057, 3.306, 11.075], [3.87, 9.801, 11.232], [5.511, 4.171, 9.824], [8.934, 5.612, 14.461], [7.816, 1.783, 11.408], [7.038, 2.917, 6.067], [7.64, 9.579, 10.014], [1.665, 5.462, 7.171], [4.735, 9.002, 12.384], [0.507, 6.07, 23.697], [3.561, 3.828, 17.723], [2.596, 4.327, 19.574], [8.148, 7.811, 21.688], [5.427, 0.816, 21.883], [6.76, 2.348, 19.582], [8.192, 2.559, 23.642], [0.786, 7.576, 18.098], [0.502, 2.57, 23.702], [5.358, 6.115, 18.16], [2.54, 0.84, 19.613], [10.29, 9.762, 18.282], [2.224, 7.827, 16.34], [0.5, 9.573, 23.703], [6.9, 4.31, 23.269], [2.529, 7.884, 19.636], [9.382, 9.386, 19.994], [1.0, 0.901, 18.126], [6.259, 7.862, 17.966], [4.015, 6.017, 19.761], [8.148, 4.308, 21.684], [8.192, 9.556, 23.648], [5.427, 4.316, 21.879], [1.65, 7.821, 23.274], [0.177, 0.818, 21.886], [10.338, 2.704, 18.415], [2.897, 7.827, 21.687], [1.464, 2.636, 19.799], [0.354, 7.408, 15.039], [8.147, 0.808, 21.69], [5.427, 7.819, 21.881], [0.854, 2.712, 16.463], [1.847, 0.969, 16.258], [0.175, 7.82, 21.887], [4.312, 2.566, 22.169], [6.898, 7.811, 23.272], [0.314, 0.694, 14.795], [4.029, 2.519, 19.975], [1.648, 0.82, 23.277], [8.197, 6.055, 23.643], [9.563, 2.565, 22.171], [8.94, 4.033, 17.954], [5.751, 2.564, 23.697], [2.943, 9.572, 23.647], [2.58, 5.984, 16.148], [6.847, 10.045, 19.486], [7.77, 4.228, 19.505], [9.941, 9.389, 14.909], [2.371, 4.094, 16.056], [8.597, 2.906, 14.626], [1.47, 9.577, 19.67], [5.219, 2.519, 18.246], [2.898, 4.319, 21.683], [2.948, 6.071, 23.638], [2.945, 2.574, 23.645], [9.565, 6.065, 22.17], [8.278, 10.018, 13.927], [9.311, 6.054, 19.862], [6.172, 4.223, 18.01], [9.561, 9.568, 22.174], [6.896, 0.811, 23.274], [3.984, 9.611, 20.009], [5.754, 6.064, 23.693], [4.315, 6.067, 22.165], [6.714, 5.97, 19.676], [0.177, 4.315, 21.885], [3.541, 8.012, 17.852], [1.566, 6.106, 20.101], [1.652, 4.318, 23.272], [4.31, 9.568, 22.172], [5.75, 9.564, 23.7], [2.898, 0.825, 21.69], [0.191, 6.402, 12.678], [0.27, 6.048, 18.899], [2.656, 7.413, 12.585], [7.089, 10.447, 11.927], [7.321, 1.162, 15.184], [3.432, 8.546, 14.824], [1.181, 9.563, 16.396], [7.727, 7.933, 19.576], [1.045, 4.618, 18.153], [6.023, 1.171, 16.95], [0.878, 4.676, 14.568], [0.346, 2.591, 13.676], [9.054, 0.966, 18.334], [4.176, 2.604, 13.338], [7.906, 0.957, 19.778], [9.084, 9.319, 16.64], [2.699, 2.186, 14.848], [5.239, 9.731, 18.134], [3.505, 0.887, 17.758], [6.551, 4.576, 14.015]]}, "structure_after_r2SCAN": {"cell_angstrom": [10.5, 10.5, 29.0], "elements": "O O Si O O Si O O O O Si Si O Si O O Si Si Si O Si O O O Si Si O O O O Si Si O O O O Si O O O O O Si O Si Si O Si O O O O Si O O O O O O O O Si O Si Si Si O O Si O O O O O Hf O O O O O O Hf Hf Hf Hf O Hf Hf O O O O O O O Hf O Hf O O O O O O Hf O Hf Hf O O Hf O Hf O O O O O Hf Hf Hf O O Hf O O O Hf O O O Hf Hf O O Hf O O O O Hf Hf O O O Al O Sm Sm O O Sm O O O Sm O Sm Al O O Sm O O", "tags": "10011100110111100111001010010100011010000001010000110001011001111111010121122121211112211111222221211221122211222122111111112222111221221211222211111111111111111111", "positions_angstrom": [[2.257, 3.317, 12.107], [4.109, 6.675, 7.426], [1.584, 4.051, 7.949], [0.969, 10.031, 9.998], [6.658, 4.179, 10.962], [2.689, 3.53, 10.598], [2.352, 7.379, 5.673], [8.678, 5.124, 7.566], [4.88, 0.428, 10.451], [8.868, 3.555, 9.676], [1.629, 8.667, 6.394], [8.186, 4.311, 13.862], [0.57, 9.118, 12.458], [1.763, 8.696, 9.556], [6.043, 1.166, 13.677], [1.655, 8.47, 8.02], [7.398, 9.168, 8.482], [-0.021, 6.074, 14.139], [1.015, 10.508, 11.546], [4.132, 4.344, 10.646], [3.836, 0.393, 6.251], [2.869, 3.189, 7.481], [5.712, 6.146, 15.902], [0.127, 3.354, 7.785], [5.387, 5.551, 14.498], [7.943, 5.652, 6.202], [7.91, 9.407, 5.382], [3.317, 8.879, 10.016], [6.96, 10.434, 7.562], [3.017, 2.067, 9.92], [5.672, 6.67, 7.846], [6.789, 10.482, 5.942], [5.194, 10.15, 5.701], [1.155, 7.469, 10.413], [2.638, 0.115, 11.931], [5.534, 3.272, 6.608], [1.136, 7.586, 12.016], [0.074, 8.82, 5.906], [6.182, 8.06, 8.542], [6.534, 6.389, 6.515], [7.602, 4.289, 5.33], [2.514, 9.981, 5.999], [3.943, 3.288, 6.252], [9.324, 2.714, 19.762], [9.007, 8.393, 6.108], [3.968, 7.99, 13.385], [3.984, 0.674, 7.857], [2.973, 6.073, 6.42], [8.116, 2.613, 7.233], [3.692, 1.853, 5.497], [5.432, 2.683, 9.147], [1.732, 4.303, 9.556], [9.042, 3.619, 8.081], [3.614, 4.779, 5.598], [7.008, 1.477, 5.297], [4.243, 4.395, 14.544], [8.846, 6.849, 5.556], [5.015, 6.764, 13.461], [8.837, 4.004, 12.345], [8.65, 8.45, 7.707], [5.913, 5.393, 8.814], [4.351, 1.468, 9.233], [0.132, 1.253, 11.821], [8.046, 3.32, 11.047], [3.865, 9.854, 11.169], [5.526, 4.191, 9.823], [8.926, 5.668, 14.375], [7.703, 1.82, 11.33], [7.038, 2.917, 6.067], [7.698, 9.557, 9.987], [1.665, 5.462, 7.171], [4.723, 9.073, 12.318], [0.53, 6.286, 23.379], [3.824, 4.226, 17.468], [2.709, 4.546, 19.258], [8.171, 8.027, 21.37], [5.45, 1.032, 21.566], [6.886, 2.556, 19.317], [8.215, 2.776, 23.325], [0.652, 7.685, 17.802], [0.525, 2.786, 23.384], [5.383, 6.205, 17.902], [2.551, 1.003, 19.323], [10.346, 9.972, 17.92], [2.177, 7.85, 16.13], [0.523, 9.789, 23.386], [6.923, 4.527, 22.952], [2.44, 7.987, 19.38], [9.341, 9.942, 19.638], [1.011, 1.082, 17.855], [6.227, 7.968, 17.655], [4.055, 6.201, 19.575], [8.171, 4.525, 21.367], [8.215, 9.772, 23.331], [5.45, 4.532, 21.562], [1.673, 8.037, 22.957], [0.2, 1.034, 21.568], [10.466, 2.946, 18.048], [2.921, 8.043, 21.37], [1.514, 2.88, 19.413], [0.353, 7.474, 14.906], [8.171, 1.024, 21.372], [5.45, 8.035, 21.564], [0.959, 2.838, 16.152], [1.963, 1.106, 15.991], [0.198, 8.037, 21.57], [4.335, 2.782, 21.851], [6.921, 8.027, 22.955], [0.447, 0.777, 14.538], [4.07, 2.728, 19.675], [1.671, 1.037, 22.96], [8.22, 6.271, 23.325], [9.586, 2.781, 21.854], [9.344, 4.665, 17.863], [5.774, 2.78, 23.379], [2.966, 9.788, 23.33], [2.772, 6.165, 15.53], [6.893, 10.283, 19.049], [7.867, 4.471, 19.247], [10.137, 9.466, 14.6], [2.501, 4.28, 15.807], [8.663, 2.992, 14.65], [1.457, 9.72, 19.325], [5.355, 2.732, 18.019], [2.922, 4.535, 21.366], [2.971, 6.287, 23.32], [2.968, 2.79, 23.328], [9.588, 6.281, 21.853], [8.468, 10.004, 13.743], [9.36, 6.31, 19.696], [6.414, 4.386, 17.718], [9.584, 9.784, 21.857], [6.92, 1.027, 22.957], [3.953, 9.828, 19.689], [5.778, 6.28, 23.376], [4.338, 6.284, 21.848], [6.738, 6.142, 19.418], [0.2, 4.532, 21.568], [3.494, 7.957, 17.649], [1.51, 6.205, 19.722], [1.676, 4.534, 22.955], [4.334, 9.784, 21.855], [5.773, 9.78, 23.383], [2.921, 1.041, 21.373], [0.13, 6.48, 12.563], [0.167, 6.047, 18.492], [2.634, 7.474, 12.595], [7.133, 10.385, 11.984], [7.777, 1.077, 15.48], [3.5, 8.718, 14.743], [1.285, 9.682, 16.191], [7.808, 8.133, 19.181], [1.326, 4.842, 17.657], [6.04, 1.368, 16.77], [0.903, 4.803, 14.436], [0.414, 2.732, 13.431], [9.03, 1.322, 17.68], [4.575, 2.645, 13.215], [8.065, 1.124, 19.416], [9.106, 9.572, 16.31], [2.915, 2.303, 14.701], [5.19, 9.885, 17.764], [3.504, 1.137, 17.496], [6.591, 4.604, 13.808]]}, "notes_on_the_results": {"known_limit": "Where our DFT code holds a lanthanide's 4f shell in the core, it uses pslibrary's PAW files with an added f projector. That projector was set by agreement with VASP, so a repeat in VASP isn't wholly independent. "}, "run_times": ["melt and quench of 2 cells with the learned potential PET-MAD, 64 runs (164 atoms): 2,030 to 4,439 s each on 4 vCPUs (AMD EPYC, Intel Xeon).", "r²SCAN relaxation in our DFT code, 128 runs (164 atoms): 111 to 1,265 s each on 16 vCPUs (AMD EPYC, Intel Xeon).", "HSE06 single point in our DFT code, 4 runs (164 atoms): 467 to 897 s each on 16 vCPUs (AMD EPYC, Intel Xeon)."]}